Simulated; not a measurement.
{"formula": "KAg11V4O16", "space_group": "Pbca", "property": "relaxed structure and ground state", "method": {"name": "r²SCAN+rVV10", "program": "dft", "in_general": "The crystal is relaxed with density functional theory in a plane-wave PAW code, using r²SCAN+rVV10, with spin. That is r²SCAN, a meta-GGA functional, with the nonlocal rVV10 term for dispersion forces. DFT starts from a learned potential's guess (PET-MAD or PET-OMat) where that lies near the starting structure, and from the starting structure too where the guess goes far. A few collinear magnetic orders are tried wherever a moment survives, and the relaxation keeps the starting symmetry unless such an order lowers it. All this is at 0 K, for perfectly ordered crystals, without zero-point energy, spin–orbit coupling or a Hubbard U."}, "structure": {"cell": {"a": 10.407, "b": 16.285, "c": 10.481}, "sites": [["K", "4a", 0, 0, 0], ["Ag", "4b", 0, 0, 0.5], ["Ag", "8c", 0.0269, 0.1372, 0.2846], ["Ag", "8c", 0.0286, 0.6366, 0.7883], ["Ag", "8c", 0.2067, 0.6258, 0.9886], ["Ag", "8c", 0.207, 0.1252, 0.4838], ["Ag", "8c", 0.2487, 0.2485, 0.7734], ["V", "8c", -0.0003, 0.2267, 0.996], ["V", "8c", 0.2396, 0.0008, 0.7388], ["O", "8c", 0.092, 0.6659, 0.4089], ["O", "8c", 0.0794, 0.0001, 0.6901], ["O", "8c", 0.0967, 0.2144, 0.5976], ["O", "8c", 0.0969, 0.1688, 0.9005], ["O", "8c", 0.1012, 0.7163, 0.1058], ["O", "8c", 0.1849, 0.0845, 0.179], ["O", "8c", 0.1864, 0.5864, 0.6785], ["O", "8c", 0.2455, 0.001, 0.903]], "relaxed_in": "r²SCAN+rVV10", "starting_structure": "a measured one from the Crystallography Open Database", "before_relaxation": {"space_group": "Pbca", "cell": {"a": 10.545, "b": 16.533, "c": 10.629}, "sites": [["K", "4a", 0, 0, 0], ["Ag", "4b", 0, 0, 0.5], ["Ag", "8c", 0.0185, 0.133, 0.2771], ["Ag", "8c", 0.0263, 0.632, 0.7862], ["Ag", "8c", 0.2149, 0.6259, 0.9903], ["Ag", "8c", 0.2156, 0.1233, 0.4781], ["Ag", "8c", 0.2449, 0.2462, 0.7547], ["V", "8c", 0.0012, 0.2316, 0.9866], ["V", "8c", 0.2405, 0.001, 0.7363], ["O", "8c", 0.0813, 0.6674, 0.421], ["O", "8c", 0.0836, 0.0002, 0.6836], ["O", "8c", 0.0892, 0.2055, 0.5844], ["O", "8c", 0.104, 0.1804, 0.8909], ["O", "8c", 0.104, 0.7136, 0.1089], ["O", "8c", 0.185, 0.0844, 0.1836], ["O", "8c", 0.1846, 0.5846, 0.6779], ["O", "8c", 0.2436, 0.0029, 0.8977]]}}, "values": {"volume_Å3_per_atom": 13.88, "density_g_per_cm3": 6.3, "formation_energy_eV_per_atom": -1.376, "cohesive_energy_eV_per_atom": 4.54, "band_gap_eV": 1.04, "least_direct_gap_eV": 1.04, "magnetic_order": "none"}, "measured": ["The calculation began from the structure of COD 1509622 (Jansen and Kovalevskiy, Zeitschrift fuer Anorganische und Allgemeine Chemie, 2006, doi:10.1002/zaac.200500411)."], "notes_on_the_results": {"notes": ["Relaxed KAg₁₁V₄O₁₆: space group Pbca, 128 atoms in the primitive cell, 13.88 Å³ per atom, 6.30 g/cm³", "Neighbours: K has 12 O at 2.75 to 3.35 Å [KO₁₂ icosahedron]. Ag1 has 4 O (2 at 2.16 and 2 at 2.84 Å, the nearest two 180° apart) and 8 Ag (4 at 2.97, 2 at 3.16 and 2 at 3.19 Å). Ag2 has 4 O at 2.16 to 2.51 Å, 3 Ag (1 at 2.81, 1 at 2.97 and 1 at 3.19 Å) and 1 V at 3.15 Å. Ag3, Ag4 and Ag5 have 4 O at 2.16 to 2.50 Å and 3 Ag at 2.81 to 3.16 Å [AgO₄, with angles of 85 to 165°]. Ag6 has 6 O at 2.42 to 2.97 Å and 4 Ag (1 at 2.95, 1 at 2.97 and 2 at 3.05 Å). V1 and V2 have 4 O at 1.70 to 1.76 Å [VO₄ tetrahedron, angles 107 to 115°]. O1 and O4 have 1 V at 1.70 to 1.71 Å, 3 Ag at 2.33 to 2.59 Å and 1 K at 3.02 to 3.11 Å. O2 has 1 V at 1.74 Å, 3 Ag (1 at 2.16, 1 at 2.50 and 1 at 2.51 Å) and 1 K at 3.35 Å. O3 has 1 V at 1.75 Å and 3 Ag (1 at 2.18, 1 at 2.20 and 1 at 2.49 Å). O5 has 1 V at 1.76 Å and 3 Ag (1 at 2.18, 1 at 2.21 and 1 at 2.42 Å). O6, O7 and O8 have 1 V at 1.71 to 1.72 Å, 3 Ag (2 at 2.16 to 2.41 and 1 at 2.84 to 2.97 Å) and 1 K at 2.75 to 3.04 Å. The shortest K–Ag distance is 3.67 Å and K–V 3.69 Å.", "DFT ends in this structure both from the starting structure and from a learned potential's guess.", "Formation energy: −1.376 eV per atom, from bcc K (space group Im-3m), fcc Ag (space group Fm-3m), bcc V (space group Im-3m) and O₂ molecules.", "Magnetism: no moments. No lower state came from starting with parallel or opposed spins.", "Band gap (r²SCAN+rVV10): 1.04 eV, direct, at Γ. The valence bands are as high at a point near k = (0.39, 0, 0), to within 0.01 eV. Here k is in the reciprocal axes of the conventional cell."]}, "run_times": {"this_calculation": ["The learned potential PET-OMat, first guess at the structure, which DFT may not use (128 atoms): 26 s on 4 vCPUs (AMD EPYC).", "r²SCAN+rVV10 single point, 4 runs (128 atoms): from 20 s (4 k-points, light settings) to 6.3 min (8 k-points, spin-polarised) on 16 vCPUs, summing to 14 min.", "r²SCAN+rVV10 relaxation, 4 runs (128 atoms): from 70 s (4 k-points, 6 steps) to 3.1 min (8 k-points, 10 steps) on 16 vCPUs, summing to 7.7 min.", "r²SCAN+rVV10 single point with band energies, 2 runs (128 atoms, 8 k-points): 99 s (bands at 22 k-points) and 4.8 min (bands at 34 k-points) on 16 vCPUs.", "Together these used 7.6 vCPU-hours."]}}